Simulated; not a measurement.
{"title": "Cl* + H* → HCl(g), at two neighbouring top atoms (C–Cl and C–H) on otherwise H-covered 4H-SiC(000-1)", "sort": "recombinative desorption", "process": "epitaxy on 4H-SiC from the vapour, or its doping, pretreatment or contamination", "equation": "Cl* + H* → HCl(g)", "surface": "H-covered 4H-SiC(000-1): the face that ends in C. Each dangling bond bears H, except at the reacting site. The site is two neighbouring top atoms (C and C), of which the first bears Cl and the second H. In the equation, * marks a group on the surface.", "series": [{"series": "recombinative desorption, as the reaction changes (crystal: 4H-SiC; face: (000-1); cover of the other sites: H; site: two neighbouring top atoms)", "what_changes": "the reaction", "here": "Cl* + H* → HCl(g), at two neighbouring top atoms (C–Cl and C–H)"}, {"series": "recombinative desorption, as the face changes (reaction: Cl* + H* → HCl(g); crystal: 4H-SiC; cover of the other sites: H)", "what_changes": "the face", "here": "(000-1), at two neighbouring top atoms (C–Cl and C–H)"}], "method": {"slab": "The slab has 8 atomic layers, and was built at the bulk's r²SCAN+rVV10 lattice constants. Its lowest two layers are held, as is the underside's ending of H. The top's reconstruction and cover were chosen, and weren't tested against others. For this record DFT relaxed all but the 36 held atoms of the slab's 120 (Si₄₈C₄₈H₂₃Cl), in a periodic cell of 10.65 by 10.65 Å at 120° (0.98 nm²) that is 27.5 Å high.", "dft": "Plane-wave PAW DFT in our DFT code, with a cutoff of 510 eV (around which the plane waves fade out), a 2×2 mesh of k-points shifted from Γ by 0.5 and 0.5 of a step, Gaussian smearing of 0.02 eV and a dipole correction. Each gas is one molecule in a box, at the same cutoff. Structures were converged on r²SCAN+rVV10's own forces, to 0.03 eV/Å unless a doubt says otherwise, by our optimiser, in which a learned potential only chooses the next point. Each energy is then a single point with a search for lower electronic states, magnetic ones included. The values in HSE06-D3(BJ), rev-vdW-DF2 and RPBE are such single points on r²SCAN+rVV10's structures, and not those methods' own minima or saddles. RPBE has no dispersion term, so can put a state that dispersion binds, as it does a large adsorbed molecule, far too high.", "search": "Paths were searched with the potential PET-MAD (PET-MAD-S 1.6, learned from r²SCAN without spin), with D3(BJ) added. From 1 choice of reacting atoms it relaxed 283 poses with the bonds half made, tried to climb from 3 of them to saddles, and drove the bonds from 78 other starts, and found 3 paths, repeats included. One of the lowest paths was then tried in DFT. Each saddle has a negative curvature in DFT, and was followed down on both sides. A lower path, or another reaction altogether, may exist.", "zero_point_terms": "They are harmonic, from the vibrations of 9 atoms at and around the reacting bonds, with all the others held. Each is for r²SCAN+rVV10's own states, and needn't suit a method whose value is between others.", "warnings": "The optimiser's points go through the program's interface for dynamics, which can warn of a trajectory's energy whenever the search jumps to an unrelated structure. A real change of electronic state at a given structure shows against its single point, and is then listed as a doubt."}, "known_errors": ["This sort of step missed our check against measurements. Against 6 measured barriers to the desorption of H₂ from Si, Ge and diamond, and of HCl and HBr from Ge, with zero-point terms added and the lowest of our mechanisms for each, r²SCAN+rVV10 was off by 0.33 eV on average (15% of their mean size), and too high in 4. On the same structures the error was 0.34 eV (15%) in HSE06-D3(BJ), 0.43 eV (19%) in rev-vdW-DF2, 0.49 eV (21%) in RPBE. Of 8 differences over 0.3 eV between those cases, r²SCAN+rVV10 had the right sign in 8, and was off by 0.63 eV (39%) on average. Most of the references rest on desorption peaks with an assumed prefactor, and are uncertain by about 15%. The largest misses, on diamond, are each for one mechanism. ", "In 94 random steps of this kind, a second search with two to four times the tries found a path more than 0.1 eV lower, or one with no barrier, in 6, where barriers averaged 1.0 eV. Six slower ones hadn't ended, and neither search can find a mechanism that wasn't among its routes.", "On our structures, mostly of non-metals, VASP's single points repeated 133 of r²SCAN+rVV10's barriers to 0.008 eV on average (1% of their mean size), and 159 reaction energies to 0.012 eV (1%). A finer k-mesh moved such values by under 0.01 eV on average (under 1%), and by 0.17 eV at most.", "Energies are electronic ones, extrapolated to no smearing, with no zero-point, thermal or entropy terms and no spin–orbit coupling. They hold for this slab and coverage, and the slab's size wasn't varied for this case."], "doubts": ["Some of these results are doubtful; see the notes after them."], "reacting_bonds": {"site_and_mechanism": "the two groups join and leave", "bonds_to_form": ["Cl120–H119"], "bonds_to_break": ["C1–H119"], "bonds_free_to_break_or_stay": ["C6–Cl120"]}, "outcome": "Two saddles were found on the path. The path's largest rise is from the surface before the step to the products apart.", "values": [{"quantity": "barrier", "definition": "The energy of saddle 2 less that of the surface before the step. It's the path's largest rise from a minimum to a later saddle.", "eV": {"r²SCAN+rVV10": 3.32, "HSE06-D3(BJ)": 3.51, "rev-vdW-DF2": 3.47, "RPBE": 3.09}, "agreement": "The slab's 3 methods with dispersion span 0.19 eV, or 6% of r²SCAN+rVV10's value.", "zero_point_term_to_add_eV": {"r²SCAN+rVV10": -0.15}}, {"quantity": "reverse barrier", "definition": "The energy of saddle 1 less that of intermediate 2. It's the largest such rise on the way back from the path's end. In rev-vdW-DF2 and RPBE, another of the path's saddles or minima gives a larger value, which is the one given.", "eV": {"r²SCAN+rVV10": 0.04, "HSE06-D3(BJ)": 0.02, "rev-vdW-DF2": 0.05, "RPBE": 0.03}, "agreement": "The slab's 3 methods with dispersion span 0.03 eV.", "zero_point_term_to_add_eV": {"r²SCAN+rVV10": 0.0}}, {"quantity": "largest rise", "definition": "Each method's own largest rise from one state to a later one, between the reactants and the products, among the states that it calculated. In r²SCAN+rVV10 it's from the surface before the step to the products apart.", "eV": {"r²SCAN+rVV10": 3.46, "HSE06-D3(BJ)": 3.69, "rev-vdW-DF2": 3.61, "RPBE": 3.09}, "agreement": "The slab's 3 methods with dispersion span 0.23 eV, or 7% of r²SCAN+rVV10's value.", "zero_point_term_to_add_eV": {"r²SCAN+rVV10": -0.16}}, {"quantity": "reaction energy", "definition": "The energy of the products apart less that of the surface before the step. It's negative where the step releases energy. The surface after is the lowest of 2 relaxed forms.", "eV": {"r²SCAN+rVV10": 3.46, "HSE06-D3(BJ)": 3.69, "rev-vdW-DF2": 3.61, "RPBE": 2.98}, "agreement": "The slab's 3 methods with dispersion agree on the sign, and span 0.23 eV, or 7% of r²SCAN+rVV10's value. RPBE, without dispersion, has the same sign as r²SCAN+rVV10.", "zero_point_term_to_add_eV": {"r²SCAN+rVV10": -0.16}}, {"quantity": "reaction energy before anything leaves", "definition": "The energy of the path's end less that of the surface before the step.", "eV": {"r²SCAN+rVV10": 3.29, "HSE06-D3(BJ)": 3.48, "rev-vdW-DF2": 3.43, "RPBE": 3.06}, "agreement": "The slab's 3 methods with dispersion agree on the sign, and span 0.19 eV, or 6% of r²SCAN+rVV10's value. RPBE, without dispersion, has the same sign as r²SCAN+rVV10.", "zero_point_term_to_add_eV": {"r²SCAN+rVV10": -0.13}}, {"quantity": "desorption energy of what leaves", "definition": "The energy of the products apart less that of the path's end. It includes the surface's relaxation afterwards, and no barrier to it was searched for.", "eV": {"r²SCAN+rVV10": 0.17, "HSE06-D3(BJ)": 0.21, "rev-vdW-DF2": 0.18, "RPBE": -0.07}, "agreement": "The slab's 3 methods with dispersion agree on the sign, and span 0.04 eV, or 24% of r²SCAN+rVV10's value. RPBE, without dispersion, has the opposite sign to r²SCAN+rVV10.", "zero_point_term_to_add_eV": {"r²SCAN+rVV10": -0.03}}], "rate_constants": {"about": "log₁₀ of rates in s⁻¹ over one saddle at one site, by harmonic transition-state theory. Each takes its method's energies, and r²SCAN+rVV10's quantum vibrations of the atoms that the zero-point terms cover, with those under 50 cm⁻¹ raised to that. The spread is that of the methods with dispersion. It isn't the whole error, since tunnelling, other paths, anharmonic motion and the other atoms' entropy are left out. None is given where a barrier is too low for the theory, or from a molecule that the method binds by under 3kT. They haven't been checked against measurements, and aren't rates of growth or etching.", "tables": [{"of": "From the surface before the step over saddle 2. The products lie above this saddle, so the whole step can be far slower.", "rates": [{"celsius": 1100, "log10_per_second": {"r²SCAN+rVV10": 3.8, "HSE06-D3(BJ)": 3.1, "rev-vdW-DF2": 3.3, "RPBE": 4.7}, "spread_in_decades": 0.7}, {"celsius": 1350, "log10_per_second": {"r²SCAN+rVV10": 5.7, "HSE06-D3(BJ)": 5.1, "rev-vdW-DF2": 5.2, "RPBE": 6.4}, "spread_in_decades": 0.6}, {"celsius": 1600, "log10_per_second": {"r²SCAN+rVV10": 7.1, "HSE06-D3(BJ)": 6.6, "rev-vdW-DF2": 6.7, "RPBE": 7.7}, "spread_in_decades": 0.5}]}, {"of": "Backwards from intermediate 2 over saddle 1. The molecule can desorb instead, so this doesn't rank gases by how readily they react. In rev-vdW-DF2 another saddle or minimum gives a larger rise, so there the step is probably slower.", "rates": [{"celsius": 1100, "log10_per_second": {"r²SCAN+rVV10": 12.1, "HSE06-D3(BJ)": null, "rev-vdW-DF2": null, "RPBE": null}}, {"celsius": 1350, "log10_per_second": {"r²SCAN+rVV10": 12.1, "HSE06-D3(BJ)": null, "rev-vdW-DF2": null, "RPBE": null}}, {"celsius": 1600, "log10_per_second": {"r²SCAN+rVV10": 12.1, "HSE06-D3(BJ)": null, "rev-vdW-DF2": null, "RPBE": null}}]}]}, "notes": ["Where two minima follow each other on the path, the saddle between them wasn't located. They can differ in conformation or in bonding.", "HSE06-D3(BJ)'s values are less sure, since the program warned of saddle 1 and intermediate 2 (unstable filling).", "In HSE06-D3(BJ) the total moment of saddle 1 and intermediate 2 doesn't fit the number of electrons, since levels are partly filled over the k-points. A state with a gap may lie lower in that method."], "states": {"about": "All of these are r²SCAN+rVV10's, unless a key names another method. An atom's number is its place in the cell, and a bonded neighbour is any atom within about 1.3 times the sum of the covalent radii, which at a saddle can be a mere contact. Energies count from the surface before the step, with any arriving gas far away. An imaginary wavenumber is from DFT's curvature along a direction that the optimiser's model gave, so its size is a lower limit. Stiff vibrations are the harmonic ones above 1300 cm⁻¹, of the atoms around the reacting bonds alone. Atoms' moments are Hirshfeld's. A slab's gap and edges are those of the whole thin slab at its k-points, surface states and underside included, so they aren't the material's own. Those points omit Γ, so they can overstate even the slab's gap, and serve only to compare states. Where a molecule has no bound empty level, its LUMO is a state of its box. The dipole is the whole cell's, and is positive where its positive end is on top.", "in_order": [{"state": "the surface before the step", "is": "a minimum", "energy_eV": 0.0, "lengths_Å": {"Cl120–H119": 3.15, "C1–H119": 1.1, "C6–Cl120": 1.84}, "stiff_vibrations_per_cm": [3006], "bonded_neighbours_Å": {"C1": "H119 1.10, Si16 1.87, Si13 1.87, Si23 1.87", "C6": "Cl120 1.84, Si20 1.89, Si17 1.89, Si16 1.89", "H119": "C1 1.10", "Cl120": "C6 1.84"}, "bader_charges_e": {"C1": -2.2, "C6": -1.93, "H119": 0.02, "Cl120": -0.34}, "gap_eV": {"r²SCAN+rVV10": 3.16, "HSE06-D3(BJ)": 3.76}, "band_edges_from_the_vacuum_eV": {"r²SCAN+rVV10": {"highest_filled": -4.65, "lowest_empty": -1.48}, "HSE06-D3(BJ)": {"highest_filled": -5.02, "lowest_empty": -1.27}}, "dipole_e_Å": 0.86}, {"state": "the path's start", "is": "a minimum", "energy_eV": 0.0, "lengths_Å": {"Cl120–H119": 3.15, "C1–H119": 1.1, "C6–Cl120": 1.84}}, {"state": "saddle 1", "is": "a saddle", "energy_eV": 2.66, "lengths_Å": {"Cl120–H119": 2.44, "C1–H119": 1.1, "C6–Cl120": 4.08}, "angles_deg": {"C1–H119–Cl120": 143, "C6–Cl120–H119": 54}, "imaginary_wavenumber_per_cm": 62, "stiff_vibrations_per_cm": [2917], "bonded_neighbours_Å": {"C1": "H119 1.10, Si23 1.86, Si16 1.86, Si13 1.86", "C6": "Si16 1.84, Si17 1.84, Si20 1.84", "H119": "C1 1.10", "Cl120": "none"}, "bader_charges_e": {"C1": -2.27, "C6": -2.27, "H119": 0.11, "Cl120": -0.55}, "moments_muB": {"cell": -1.0, "C6": -0.58, "Cl120": 0.36}, "gap_eV": {"r²SCAN+rVV10": 0.0, "HSE06-D3(BJ)": 0.0}, "dipole_e_Å": -0.06}, {"state": "intermediate 1", "is": "a minimum", "energy_eV": 2.63, "lengths_Å": {"Cl120–H119": 2.75, "C1–H119": 1.1, "C6–Cl120": 5.04}}, {"state": "intermediate 2", "is": "a minimum", "energy_eV": 2.63, "lengths_Å": {"Cl120–H119": 2.41, "C1–H119": 1.11, "C6–Cl120": 5.56}, "stiff_vibrations_per_cm": [2904], "bonded_neighbours_Å": {"C1": "H119 1.11, Si13 1.86, Si16 1.86, Si23 1.87", "C6": "Si17 1.84, Si16 1.84, Si20 1.84", "H119": "C1 1.11", "Cl120": "none"}, "bader_charges_e": {"C1": -2.26, "C6": -2.29, "H119": 0.11, "Cl120": -0.57}, "moments_muB": {"cell": -1.0, "C6": -0.61, "Cl120": 0.34}, "gap_eV": {"r²SCAN+rVV10": 0.0, "HSE06-D3(BJ)": 0.0}, "dipole_e_Å": -0.1}, {"state": "saddle 2", "is": "a saddle", "energy_eV": 3.32, "lengths_Å": {"Cl120–H119": 1.28, "C1–H119": 3.71, "C6–Cl120": 3.36}, "angles_deg": {"C1–H119–Cl120": 78, "C6–Cl120–H119": 134}, "imaginary_wavenumber_per_cm": 133, "stiff_vibrations_per_cm": [2953], "bonded_neighbours_Å": {"C1": "Si16 1.84, Si23 1.84, Si13 1.84", "C6": "Si20 1.84, Si16 1.84, Si17 1.84", "H119": "Cl120 1.28", "Cl120": "H119 1.28"}, "bader_charges_e": {"C1": -2.31, "C6": -2.31, "H119": 0.29, "Cl120": -0.29}, "moments_muB": {"cell": -2.0, "C1": -0.59, "C6": -0.59}, "gap_eV": {"r²SCAN+rVV10": 1.31, "HSE06-D3(BJ)": 1.94}, "dipole_e_Å": 1.07}, {"state": "the path's end", "is": "a minimum", "energy_eV": 3.29, "lengths_Å": {"Cl120–H119": 1.28, "C1–H119": 5.33, "C6–Cl120": 3.06}, "stiff_vibrations_per_cm": [2905], "bonded_neighbours_Å": {"C1": "Si16 1.84, Si23 1.84, Si13 1.84", "C6": "Si16 1.84, Si20 1.84, Si17 1.84", "H119": "Cl120 1.28", "Cl120": "H119 1.28"}, "bader_charges_e": {"C1": -2.31, "C6": -2.31, "H119": 0.27, "Cl120": -0.29}, "moments_muB": {"cell": -2.0, "C1": -0.59, "C6": -0.57}, "gap_eV": {"r²SCAN+rVV10": 1.23, "HSE06-D3(BJ)": 1.86}, "dipole_e_Å": 1.18}, {"state": "the surface after the step", "is": "a minimum", "bonded_neighbours_Å": {"C1": "Si16 1.84, Si23 1.84, Si13 1.84", "C6": "Si16 1.84, Si20 1.84, Si17 1.84"}, "bader_charges_e": {"C1": -2.32, "C6": -2.32}, "moments_muB": {"cell": -2.0, "C1": -0.59, "C6": -0.59, "Si16": -0.11}, "gap_eV": {"r²SCAN+rVV10": 1.25, "HSE06-D3(BJ)": 1.88}, "band_edges_from_the_vacuum_eV": {"r²SCAN+rVV10": {"highest_filled": -4.38, "lowest_empty": -3.13}, "HSE06-D3(BJ)": {"highest_filled": -4.74, "lowest_empty": -2.85}}, "dipole_e_Å": 1.0}, {"state": "the leaving gas", "is": "a molecule of HCl", "lengths_Å": {"Cl120–H119": 1.28}, "stiff_vibrations_per_cm": [2975], "bonded_neighbours_Å": {"H119": "Cl120 1.28", "Cl120": "H119 1.28"}, "bader_charges_e": {"H119": 0.29, "Cl120": -0.29}, "homo_lumo_gap_eV": {"r²SCAN+rVV10": 7.77, "HSE06-D3(BJ)": 8.29}}]}, "structures": {"about": "Positions in Å of the reacting groups and the atoms that hold them, with the vacuum along +z. The slab is periodic in its plane, so two bonded atoms may be printed a cell apart. The minima and saddles are r²SCAN+rVV10's.", "the path's start": "C1 3.55 0.00 15.64; C6 3.55 3.07 15.62; Si13 1.78 0.00 15.05; Si16 4.45 1.52 15.04; Si17 1.75 3.07 15.04; Si20 4.45 4.63 15.04; Si23 4.44 -1.54 15.05; H119 3.56 0.01 16.74; Cl120 3.55 3.08 17.45", "saddle 1": "C1 3.55 -0.01 15.63; C6 3.55 3.08 15.47; Si13 1.78 0.01 15.05; Si16 4.44 1.52 15.06; Si17 1.76 3.07 15.06; Si20 4.45 4.63 15.06; Si23 4.44 -1.53 15.06; H119 3.51 0.02 16.74; Cl120 2.22 0.87 18.64", "saddle 2": "C1 3.55 -0.01 15.49; C6 3.55 3.08 15.49; Si13 1.76 0.00 15.05; Si16 4.45 1.54 15.06; Si17 1.76 3.07 15.05; Si20 4.45 4.63 15.05; Si23 4.45 -1.55 15.05; H119 3.53 0.71 19.13; Cl120 3.52 1.88 18.63", "the path's end": "C1 3.55 0.00 15.49; C6 3.55 3.08 15.48; Si13 1.76 0.00 15.05; Si16 4.45 1.54 15.06; Si17 1.76 3.07 15.05; Si20 4.45 4.63 15.05; Si23 4.45 -1.55 15.05; H119 3.60 3.10 19.82; Cl120 3.61 3.11 18.54"}, "notes_on_the_results": {"doubts": ["In saddle 1, intermediate 1 and intermediate 2 the total moment doesn't fit the number of electrons, since levels are partly filled. That is no true spin state of one reacting site.", "At saddle 2 none of the step's own bonds is clearly forming or breaking: each is either well beyond a bond's length or little changed by the unstable mode, in which H119 moves most. So it's either a very loose saddle or that of another motion on the way, such as a group's turning. Values that rest on it are this path's, and a better path may lie lower.", "The program warned of the electronic state or energy of saddle 2 (changed order).", "The program warned of the electronic state or energy of the path's end (changed order)."]}, "run_times": ["relaxations with the learned potential PET-MAD and D3(BJ) (120 atoms): 26 s on 8 vCPUs (Intel Xeon).", "search for the step's paths with the learned potential PET-MAD and D3(BJ), 2 runs (120 atoms): 3,675 to 19,462 s each on 16 vCPUs (AMD EPYC).", "search for the lowest product with the learned potential PET-MAD and D3(BJ) (120 atoms): 90 s on 16 vCPUs (AMD EPYC).", "r²SCAN+rVV10 relaxation in our DFT code, with the learned potential PET-MAD choosing the steps, 9 runs (118 to 120 atoms): 29 to 450 s each on 16 vCPUs (AMD EPYC, Intel Xeon, Intel Xeon 6975P-C).", "r²SCAN+rVV10 single point in our DFT code, with a search for lower electronic states, 19 runs (118 to 120 atoms): 58 to 681 s each on 16 vCPUs (AMD EPYC, AMD EPYC 9755, Intel Xeon, Intel Xeon 6975P-C).", "r²SCAN+rVV10 relaxation of a molecule in our DFT code, with the learned potential PET-MAD choosing the steps, 2 runs (2 atoms): 17 to 28 s each on 8 vCPUs (AMD EPYC, AMD EPYC 9755).", "r²SCAN+rVV10 single point of a molecule in our DFT code, with a search for lower electronic states, 2 runs (2 atoms): 19 s each on 8 vCPUs (AMD EPYC, AMD EPYC 9755).", "rev-vdW-DF2 single point of a molecule in our DFT code, with a search for lower electronic states, 2 runs (2 atoms): 20 to 33 s each on 8 vCPUs (AMD EPYC 9755, Intel Xeon).", "RPBE single point of a molecule in our DFT code, with a search for lower electronic states, 2 runs (2 atoms): 11 to 15 s each on 8 vCPUs (AMD EPYC 9755, Intel Xeon).", "HSE06-D3(BJ) single point of a molecule in our DFT code, with a search for lower electronic states, 2 runs (2 atoms): 34 to 35 s each on 8 vCPUs (Intel Xeon).", "ωB97M-V single point of a molecule in our DFT code, with a search for lower electronic states (2 atoms): 84 s on 8 vCPUs (Intel Xeon).", "rev-vdW-DF2 single point in our DFT code, with a search for lower electronic states, 4 runs (118 to 120 atoms): 69 to 341 s each on 16 vCPUs (AMD EPYC, Intel Xeon).", "RPBE single point in our DFT code, with a search for lower electronic states, 4 runs (118 to 120 atoms): 36 to 291 s each on 16 vCPUs (AMD EPYC, Intel Xeon).", "HSE06-D3(BJ) single point in our DFT code, with a search for lower electronic states, 2 runs (118 to 120 atoms): 16 to 18 s each on one H100.", "ωB97M-V single point in our DFT code, with a search for lower electronic states, 2 runs (118 to 120 atoms): 40 to 46 s each on one H100.", "r²SCAN+rVV10 force constants by finite differences in our DFT code, 8 runs (118 to 120 atoms): 589 to 4,906 s each on 16 vCPUs (AMD EPYC, AMD EPYC 9R45, Intel Xeon).", "r²SCAN+rVV10 force constants by finite differences in our DFT code, 2 runs (2 atoms): 22 to 44 s each on 8 vCPUs (AMD EPYC, AMD EPYC 9755).", "r²SCAN+rVV10 search for saddles and their ends in our DFT code, with the learned potential PET-MAD choosing the steps, 2 runs (120 atoms): 835 to 1,948 s each on 16 vCPUs (AMD EPYC).", "HSE06-D3(BJ) single point in our DFT code, with a search for lower electronic states (120 atoms): 16 s on one H200.", "rev-vdW-DF2 single points on 4 structures in our DFT code, with a search for lower electronic states (120 atoms): 1,043 s on 16 vCPUs (AMD EPYC).", "RPBE single points on 4 structures in our DFT code, with a search for lower electronic states (120 atoms): 934 s on 16 vCPUs (Intel Xeon).", "HSE06-D3(BJ) single points on 4 structures in our DFT code, with a search for lower electronic states (120 atoms): 4,245 s on 16 vCPUs (AMD EPYC 9755).", "HSE06-D3(BJ) single point in our DFT code, with a search for lower electronic states (120 atoms): 831 s on 16 vCPUs (AMD EPYC)."]}